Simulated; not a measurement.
{"formula": "Pt3Al", "space_group": "I4/mcm", "property": "phonon spectrum", "method": {"name": "harmonic phonons by finite displacements in r²SCAN", "program": "Our DFT code for the forces and phonopy 4.13 for the interpolation, with our own scripts for the force constants and sums", "known_error": "In our tests of r²SCAN, 11 of 136 crystals with a measured structure had an imaginary mode, and in 7 crystals whose lowest mode was at 20i to 73i cm⁻¹, VASP's lay within 9 cm⁻¹ of it."}, "notes": ["The force constants are from frozen waves at 4 distinct wavevectors, on a superlattice that is at least 10 Å across.", "The electrons are smeared by 0.15 eV, which weakens any anomaly that comes from the Fermi surface.", "The zone's boundary is listed only where a wave doubles the cell.", "In a metal an imaginary mode can depend on the functional: in our test on a compound without moments, one of about 70i cm⁻¹ in r²SCAN was a real 75 in PBEsol.", "The k-points can move a metal's low modes far: in our tests a denser mesh raised one by half in one metal, and made a large imaginary one real in another.", "The dispersion's lines are in the reciprocal axes of the conventional cell, and run from Γ up to the wave that doubles the primitive cell. A point with * is interpolated, which is least sure for the lowest branches, and can make a real mode imaginary.", "A negative frequency is an imaginary one.", "Wavevectors q are in the reciprocal axes of the conventional cell.", "The values leave out spin–orbit coupling."], "caution": "Some of these results are doubtful; see the notes after them.", "values": {"has_imaginary_modes": true, "most_imaginary_frequency_cm-1": -38, "most_imaginary_at": "q = (0, 0, 1)", "highest_frequency_cm-1": 342, "optical_frequencies_at_gamma_cm-1": [55, 58, 58, 109, 110, 117, 117, 119, 119, 126, 142, 166, 166, 171, 213, 227, 227, 239, 239, 296, 310], "frequencies_at_zone_boundary_cm-1": {"q = (0, 0, 1)": [-38, 70, 70, 83, 85, 85, 98, 98, 102, 102, 113, 130, 142, 154, 171, 171, 173, 185, 230, 230, 246, 246, 310, 342], "q = (1/2, 0, 1/2)": [48, 48, 59, 59, 91, 91, 107, 107, 120, 120, 130, 130, 145, 145, 147, 147, 192, 192, 235, 235, 256, 256, 314, 314], "q = (1/2, 1/2, 0)": [52, 71, 72, 99, 100, 100, 100, 103, 105, 110, 115, 129, 144, 155, 160, 166, 174, 186, 239, 249, 260, 286, 302, 322]}, "dispersion_cm-1": {"(ζ, 0, 0)": {"ζ = 0": [0, 0, 0, 55, 58, 58, 109, 110, 117, 117, 119, 119, 126, 141, 166, 166, 171, 213, 227, 227, 239, 239, 296, 310], "ζ = 1/4*": [21, 30, 61, 62, 64, 67, 108, 111, 114, 117, 119, 124, 136, 137, 164, 170, 175, 207, 230, 237, 241, 247, 297, 313], "ζ = 1/2*": [37, 55, 70, 72, 77, 94, 96, 108, 109, 115, 131, 133, 144, 145, 152, 163, 182, 195, 233, 237, 255, 261, 302, 323], "ζ = 3/4*": [17, 72, 74, 79, 84, 89, 90, 95, 102, 106, 128, 138, 145, 150, 159, 167, 181, 184, 230, 242, 244, 256, 308, 336], "ζ = 1": [-38, 70, 70, 83, 85, 85, 98, 98, 102, 102, 113, 130, 142, 154, 171, 171, 173, 185, 230, 230, 246, 246, 310, 342]}, "(ζ, ζ, 0)": {"ζ = 0": [0, 0, 0, 55, 58, 58, 109, 110, 117, 117, 119, 119, 126, 141, 166, 166, 171, 213, 227, 227, 239, 239, 296, 310], "ζ = 1/8*": [22, 25, 42, 57, 62, 64, 109, 110, 116, 118, 119, 120, 132, 139, 168, 169, 170, 210, 229, 235, 240, 241, 296, 311], "ζ = 1/4*": [43, 47, 56, 73, 76, 80, 108, 110, 114, 114, 118, 127, 135, 145, 168, 169, 171, 202, 232, 244, 248, 255, 298, 315], "ζ = 3/8*": [53, 62, 65, 88, 90, 105, 105, 106, 110, 110, 111, 129, 138, 156, 161, 167, 173, 192, 237, 247, 256, 277, 301, 320], "ζ = 1/2": [52, 71, 72, 99, 100, 100, 100, 103, 105, 110, 115, 129, 144, 155, 160, 166, 174, 186, 239, 249, 260, 286, 302, 322]}, "(0, 0, ζ)": {"ζ = 0": [0, 0, 0, 55, 58, 58, 109, 110, 117, 117, 119, 119, 126, 141, 166, 166, 171, 213, 227, 227, 239, 239, 296, 310], "ζ = 1/4*": [22, 22, 39, 52, 60, 60, 109, 114, 114, 114, 118, 121, 121, 148, 167, 167, 171, 210, 227, 227, 239, 239, 303, 310], "ζ = 1/2*": [18, 43, 43, 66, 66, 85, 104, 109, 109, 111, 119, 119, 123, 159, 169, 169, 169, 202, 228, 228, 242, 242, 310, 319], "ζ = 3/4*": [-31, 61, 61, 77, 77, 89, 102, 102, 111, 111, 112, 115, 136, 162, 169, 171, 171, 191, 229, 229, 245, 245, 310, 335], "ζ = 1": [-38, 70, 70, 83, 85, 85, 98, 98, 102, 102, 113, 130, 142, 154, 171, 171, 173, 185, 230, 230, 246, 246, 310, 342]}}, "density_of_states": {"bin_width_cm-1": 20, "percent_of_modes": [0, 2, 6, 10, 9, 15, 9, 11, 6, 6, 1, 6, 8, 2, 0, 6, 2, 0], "percent_imaginary": 0.2}, "mean_frequency_cm-1": null, "zero_point_energy_meV_per_atom": null, "vibrational_entropy_J_per_K_mol_atoms": null, "isochoric_heat_capacity_J_per_K_mol_atoms": null}, "structure": {"cell": {"a": 5.469, "c": 7.894}, "sites": [["Pt", "4a", 0, 0, 0.25], ["Pt", "8h", 0.2089, 0.7089, 0], ["Al", "4b", 0, 0.5, 0.25]], "relaxed_in": "r²SCAN", "starting_structure": "a calculated one from the Materials Project"}, "ground_state": {"method": "r²SCAN", "program": "our DFT code", "energy_above_hull_meV_per_atom": 0, "magnetic_order": "none"}, "notes_on_the_results": {"notes": ["The imaginary modes weren't calculated again with more k-points, although too few can make one where the bands are steep.", "There are imaginary modes at 1 of the 4 wavevectors that were calculated. The lowest calculated mode is 38i cm⁻¹ at the zone-boundary point q = (0, 0, 1). It has 97% of its kinetic energy on Pt, and moves the atoms mostly perpendicular to c. Pt moves furthest. So the crystal, as calculated, would distort at 0 K, unless zero-point motion prevents it. Heat can make such a structure stable, which harmonic phonons can't show.", "The sums over the modes don't count as values, since they need every mode to be real. With every imaginary mode, which is 0.2% of all, taken as a real one of the same size, the sums over the zone give a mean frequency of 154 cm⁻¹, a zero-point energy of 28.6 meV per atom, and at 298 K an entropy of 36.6 and a heat capacity of 23.6 J/(K·mol of atoms). The lowest gap in the spectrum runs from 213 to 227 cm⁻¹."]}, "run_times": {"this_property": ["Our DFT code, r²SCAN single point (8 atoms, 10×10×10 k-mesh): 14 s on 4 vCPUs (AMD EPYC).", "Our DFT code, r²SCAN single point, 19 runs: from 26 s (8 atoms, 10×10×10 k-mesh) to 60 s (16 atoms, 500 k-points) on 16 vCPUs (AMD EPYC), summing to 14 min.", "phonopy, phonon spectrum and thermal properties from given force constants (8 atoms): 2 s on 4 vCPUs (AMD EPYC).", "phonopy, phonon density of states from given force constants (8 atoms): 2 s on 4 vCPUs (AMD EPYC).", "phonopy, phonon dispersion from given force constants (8 atoms): 1 s on 4 vCPUs (AMD EPYC).", "Together these used 3.8 vCPU-hours."]}}